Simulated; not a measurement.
{"material": "amorphous SiO₂/largely crystalline HfO₂ with an oxide layer of 75% Be and 25% Ca", "family": "dipole layers between amorphous silica and largely crystalline hafnia", "design": {"dopant": "Be", "codopant": "Ca", "share": 25}, "added_cations_1e14_per_cm2": {"Be": 5.44, "Ca": 1.81}, "method": "Learned potentials made this structure. NEP89 quenched the two films, and PET-MAD relaxed them, and then, with every mass set to 25 u, melted the middle of the stack at 5000 K, held it at 3200 K for 4.5 ps, cooled it to 1400 K in 9 ps and then to 100 K, and relaxed it. r²SCAN at 500 eV (PAW, Γ point, dipole correction) then relaxed it for up to 12 steps, towards 0.12 eV/Å. Atoms tagged 0 stayed where the potentials put them, and those tagged 2 moved as one body. The undoped stacks' and crystalline oxides' values were calculated beforehand in the DFT code, with the same PAW files. A threshold shift is the vacuum step of a blank, which is the same stack with a layer of HfO₂, less this stack's.", "check_against_measurements": "This method missed its check: for six elements, differences between mean shifts were 0.32 V off, where 0.25 was allowed and predicting no change gives 0.44. That supports a large change's direction, and not its size. The other quantities are unchecked. No measured shift was compared for Be. No measured shift was compared for Ca.", "limits": "There is no silicon channel, gate metal or fixed charge, and the layer was put at the interface by hand. The potentials have no explicit long-range electrostatics. PET-MAD's energies favour large dipoles more than r²SCAN's do, so it probably exaggerates differences between layers. The slab's free faces can set its gap. The melt's height is fixed by an assumed volume for each oxide, which the added thickness mostly repeats.", "note": "This is one small glass. Its step scatters from glass to glass by 0.6 to 1.2 V, depending on the layer, so only the mean of many is a prediction. A state's shares are as the DFT code divides it among the atoms, and another division would give other shares.", "zero_of_the_shifts": "The blank only adds HfO₂ to HfO₂, which should shift nothing, yet its vacuum step lies 0.26 ± 0.05 V from that of the stack with no layer, for an unknown cause. So the zero of these shifts is unsure by about that much, and those from the blank were mostly more negative than the measured ones. This layer's mean shift is negative from the blank and positive from the stack with no layer, so the calculation doesn't show which way it moves a threshold.", "threshold_shift_of_all_cells_V": {"mean": -0.222, "standard_error": 0.069, "cells": 128, "mean_from_the_stack_with_no_layer": 0.042}, "r2SCAN": {"vacuum_step_hafnia_less_silica_eV": -0.801, "slab_gap_eV": 4.431, "highest_filled_state_shares": {"Si": 0.01, "O": 0.95, "Hf": 0.03, "Be": 0.01, "Ca": 0.0}, "lowest_empty_state_shares": {"Si": 0.0, "O": 0.4, "Hf": 0.6, "Be": 0.0, "Ca": 0.0}, "threshold_shift_V": -0.727, "largest_force_left_eV_per_angstrom": 0.102, "dopants": {"Be": {"effective_coordination_number": 3.07, "oxygen_bond_angstrom": 1.578, "share_of_its_oxygens_on_Si": 0.33, "share_of_its_oxygens_on_Hf": 0.67}, "Ca": {"effective_coordination_number": 5.42, "oxygen_bond_angstrom": 2.369, "share_of_its_oxygens_on_Si": 0.4, "share_of_its_oxygens_on_Hf": 0.6}}, "Si_O_Si_bridges": 43, "oxygens_on_one_Si": 10, "O_O_bonds": 0}, "structure_from_the_learned_potentials": {"cell_angstrom": [10.5, 10.5, 28.0], "elements": "Si O O O O O O O O O Si O Si O O Si Si Si O O O O Si O O O O O Si O O Si O O O Si Si O O O O O O O O Si O Si O O Si Si Si O Si Si Si Si O O Si O O Si O O O Si O O Si O O O Hf Hf Hf O O Hf Hf O O O O Hf O O O Hf O O Hf O O O Hf O O Hf Hf Hf O Hf O O O O Hf O Hf O O O Hf Hf O O O O Hf O Hf O Hf O O O O Hf O O O O O O O Hf O O O O Hf Hf Be O O Be O Ca O O O O Be O Be Be Ca Be", "tags": "1011111110001011000010010010010011111100010010001011111110001100110001112112111111112222111212121212212112212222211121222121221212221121112112221111111111111111", "positions_angstrom": [[6.865, 4.496, 12.632], [1.604, 3.578, 8.692], [8.809, 1.624, 9.905], [1.322, 2.06, 10.98], [7.583, 5.9, 12.179], [7.945, 9.679, 9.837], [7.442, 0.6, 11.977], [5.261, 4.534, 12.362], [5.333, 10.327, 10.708], [5.848, 6.997, 9.054], [1.526, 3.075, 7.159], [8.261, 9.441, 5.427], [8.316, 1.906, 11.447], [1.726, 1.472, 7.093], [9.457, 7.796, 11.994], [0.369, 8.629, 11.655], [8.939, 3.014, 6.074], [4.393, 4.19, 7.101], [9.164, 0.213, 7.55], [5.529, 4.785, 6.042], [1.286, 0.812, 13.461], [5.599, 0.946, 6.256], [9.341, 0.075, 5.933], [1.121, 8.574, 13.059], [7.541, 5.536, 7.612], [2.897, 3.779, 6.495], [5.388, 9.645, 16.239], [0.413, 10.182, 5.671], [8.28, 0.438, 8.871], [4.107, 1.474, 15.987], [4.138, 5.215, 8.333], [7.196, 8.347, 6.06], [3.283, 3.822, 10.727], [6.921, 8.387, 11.699], [2.841, 9.712, 10.212], [0.546, 1.103, 12.027], [2.071, 8.659, 9.239], [7.204, 4.34, 14.169], [1.435, 9.415, 7.911], [3.192, 10.084, 6.023], [8.231, 4.339, 5.37], [9.636, 1.878, 12.414], [5.116, 2.912, 7.796], [6.744, 0.899, 8.586], [8.315, 6.829, 9.855], [7.1, 5.345, 6.052], [7.702, 2.66, 7.097], [7.386, 6.855, 8.556], [3.158, 7.562, 8.737], [7.171, 6.848, 5.372], [2.38, 2.768, 9.966], [4.298, 6.519, 9.259], [3.683, 7.923, 15.306], [7.51, 3.275, 11.707], [4.08, 0.123, 9.718], [8.037, 7.222, 11.402], [6.85, 9.87, 11.056], [1.708, 10.411, 6.655], [7.702, 8.119, 7.589], [9.097, 1.572, 5.282], [6.328, 8.489, 15.537], [2.63, 5.062, 12.875], [4.488, 10.1, 8.252], [6.295, 1.896, 7.394], [0.957, 8.024, 10.25], [3.972, 7.471, 16.89], [5.653, 8.899, 6.077], [4.717, 10.113, 6.643], [10.487, 3.394, 6.584], [3.468, 1.61, 9.569], [3.781, 4.94, 11.778], [4.035, 6.256, 10.83], [4.746, 5.966, 22.718], [1.25, 5.947, 19.05], [2.672, 7.746, 18.581], [6.185, 9.469, 21.191], [10.337, 2.284, 17.292], [9.016, 6.003, 18.843], [1.32, 7.726, 17.159], [7.891, 0.534, 18.664], [10.499, 5.978, 17.305], [4.174, 4.08, 16.577], [6.374, 2.896, 19.051], [7.019, 2.221, 15.82], [2.304, 5.968, 22.667], [0.934, 2.468, 21.186], [9.996, 9.467, 22.718], [5.07, 0.718, 20.9], [6.745, 4.427, 16.902], [5.556, 2.503, 17.226], [0.05, 5.834, 15.141], [10.319, 7.718, 20.903], [1.806, 5.073, 14.726], [5.071, 7.716, 20.905], [3.807, 5.846, 18.744], [10.32, 4.218, 20.902], [0.048, 9.406, 17.267], [2.304, 2.468, 22.659], [6.646, 7.408, 16.783], [8.85, 4.216, 22.295], [6.187, 2.467, 21.196], [7.976, 4.209, 18.637], [9.996, 5.967, 22.718], [7.886, 7.67, 18.529], [3.81, 9.629, 18.427], [5.07, 4.216, 20.904], [2.346, 0.715, 20.704], [0.164, 9.575, 15.244], [0.935, 5.968, 21.192], [2.304, 9.471, 22.664], [3.598, 4.215, 22.292], [7.555, 2.47, 22.674], [7.598, 4.213, 20.711], [2.73, 6.766, 14.835], [2.609, 4.187, 18.547], [5.263, 5.869, 17.343], [7.598, 0.723, 20.711], [1.172, 2.592, 18.983], [7.597, 7.717, 20.71], [4.745, 9.466, 22.715], [3.598, 0.716, 22.29], [8.882, 2.327, 18.815], [6.184, 5.966, 21.194], [6.45, 5.983, 18.99], [3.599, 7.716, 22.293], [7.555, 9.471, 22.664], [6.443, 9.178, 19.01], [2.348, 4.219, 20.705], [9.039, 9.35, 18.832], [8.849, 7.717, 22.294], [9.998, 2.466, 22.715], [10.319, 0.717, 20.9], [10.34, 2.227, 15.294], [9.492, 4.161, 17.215], [4.745, 2.465, 22.718], [2.276, 3.03, 14.768], [5.18, 7.726, 14.63], [2.6, 0.736, 18.651], [7.555, 5.968, 22.667], [6.064, 0.712, 17.92], [9.306, 7.687, 16.924], [2.347, 7.717, 20.709], [0.935, 9.468, 21.19], [8.85, 0.717, 22.294], [3.445, 2.834, 15.686], [1.604, 4.609, 16.858], [3.716, 2.418, 18.529], [1.14, 1.985, 14.569], [7.634, 9.031, 14.822], [9.577, 7.749, 14.479], [0.088, 10.211, 11.333], [9.149, 0.565, 17.029], [1.287, 0.706, 17.179], [3.075, 9.445, 15.064], [5.359, 9.8, 17.96], [1.302, 9.432, 19.072], [1.348, 9.684, 14.193], [4.144, 10.47, 15.676], [8.574, 0.768, 14.816], [7.202, 3.704, 15.502]]}, "structure_after_r2SCAN": {"cell_angstrom": [10.5, 10.5, 28.0], "elements": "Si O O O O O O O O O Si O Si O O Si Si Si O O O O Si O O O O O Si O O Si O O O Si Si O O O O O O O O Si O Si O O Si Si Si O Si Si Si Si O O Si O O Si O O O Si O O Si O O O Hf Hf Hf O O Hf Hf O O O O Hf O O O Hf O O Hf O O O Hf O O Hf Hf Hf O Hf O O O O Hf O Hf O O O Hf Hf O O O O Hf O Hf O Hf O O O O Hf O O O O O O O Hf O O O O Hf Hf Be O O Be O Ca O O O O Be O Be Be Ca Be", "tags": "1011111110001011000010010010010011111100010010001011111110001100110001112112111111112222111212121212212112212222211121222121221212221121112112221111111111111111", "positions_angstrom": [[6.917, 4.516, 12.549], [1.604, 3.578, 8.692], [8.836, 1.623, 9.875], [1.294, 2.118, 10.923], [7.609, 5.925, 12.107], [7.943, 9.682, 9.828], [7.435, 0.637, 11.937], [5.306, 4.53, 12.314], [5.326, 10.32, 10.71], [5.848, 6.997, 9.054], [1.526, 3.075, 7.159], [8.261, 9.441, 5.427], [8.342, 1.914, 11.411], [1.726, 1.472, 7.093], [9.501, 7.828, 11.955], [0.417, 8.627, 11.575], [8.939, 3.014, 6.074], [4.393, 4.19, 7.101], [9.164, 0.213, 7.55], [5.529, 4.785, 6.042], [1.433, 0.816, 13.322], [5.599, 0.946, 6.256], [9.341, 0.075, 5.933], [1.258, 8.569, 12.924], [7.541, 5.536, 7.612], [2.897, 3.779, 6.495], [5.616, 9.662, 16.057], [0.413, 10.182, 5.671], [8.28, 0.438, 8.871], [4.343, 1.469, 15.847], [4.138, 5.215, 8.333], [7.196, 8.347, 6.06], [3.391, 3.782, 10.65], [6.943, 8.406, 11.69], [2.849, 9.674, 10.204], [0.588, 1.1, 11.954], [2.086, 8.641, 9.205], [7.324, 4.358, 14.062], [1.435, 9.415, 7.911], [3.192, 10.084, 6.023], [8.231, 4.339, 5.37], [9.657, 1.819, 12.391], [5.116, 2.912, 7.796], [6.744, 0.899, 8.586], [8.338, 6.868, 9.831], [7.1, 5.345, 6.052], [7.702, 2.66, 7.097], [7.386, 6.855, 8.556], [3.183, 7.569, 8.687], [7.171, 6.848, 5.372], [2.403, 2.77, 9.937], [4.304, 6.528, 9.234], [3.901, 7.915, 15.107], [7.564, 3.305, 11.614], [4.075, 0.106, 9.718], [8.071, 7.261, 11.38], [6.852, 9.884, 11.047], [1.708, 10.411, 6.655], [7.702, 8.119, 7.589], [9.097, 1.572, 5.282], [6.546, 8.511, 15.346], [2.626, 5.03, 12.721], [4.488, 10.1, 8.252], [6.295, 1.896, 7.394], [0.955, 7.986, 10.173], [4.213, 7.482, 16.691], [5.653, 8.899, 6.077], [4.717, 10.113, 6.643], [10.487, 3.394, 6.584], [3.443, 1.574, 9.544], [3.838, 4.92, 11.699], [4.052, 6.265, 10.798], [5.042, 6.009, 22.538], [1.533, 5.984, 18.878], [2.944, 7.781, 18.392], [6.481, 9.512, 21.012], [10.61, 2.34, 17.126], [9.284, 6.05, 18.689], [1.578, 7.765, 16.995], [8.157, 0.593, 18.482], [10.747, 6.018, 17.178], [4.439, 4.09, 16.364], [6.665, 2.906, 18.873], [7.301, 2.229, 15.686], [2.6, 6.011, 22.487], [1.23, 2.511, 21.006], [10.293, 9.511, 22.538], [5.366, 0.762, 20.72], [7.003, 4.448, 16.749], [5.814, 2.518, 17.06], [0.266, 5.865, 15.028], [10.615, 7.761, 20.724], [1.988, 5.057, 14.619], [5.367, 7.76, 20.725], [4.083, 5.873, 18.556], [10.616, 4.262, 20.722], [0.304, 9.458, 17.127], [2.6, 2.511, 22.48], [6.894, 7.42, 16.569], [9.146, 4.26, 22.115], [6.484, 2.511, 21.017], [8.247, 4.248, 18.468], [10.293, 6.01, 22.538], [8.142, 7.712, 18.352], [4.076, 9.662, 18.227], [5.366, 4.26, 20.724], [2.642, 0.759, 20.525], [0.379, 9.601, 15.108], [1.232, 6.012, 21.012], [2.6, 9.515, 22.485], [3.894, 4.258, 22.113], [7.851, 2.514, 22.494], [7.894, 4.256, 20.531], [2.967, 6.734, 14.652], [2.883, 4.218, 18.396], [5.528, 5.889, 17.154], [7.894, 0.766, 20.531], [1.455, 2.624, 18.812], [7.893, 7.761, 20.53], [5.041, 9.51, 22.536], [3.894, 0.759, 22.11], [9.172, 2.371, 18.652], [6.48, 6.01, 21.014], [6.719, 6.025, 18.803], [3.895, 7.759, 22.114], [7.851, 9.514, 22.485], [6.704, 9.201, 18.815], [2.644, 4.262, 20.526], [9.297, 9.403, 18.672], [9.146, 7.76, 22.114], [10.294, 2.509, 22.535], [10.615, 0.76, 20.72], [10.591, 2.302, 15.13], [9.739, 4.207, 17.05], [5.042, 2.508, 22.539], [2.542, 3.014, 14.608], [5.403, 7.757, 14.425], [2.874, 0.781, 18.464], [7.851, 6.012, 22.487], [6.315, 0.733, 17.751], [9.556, 7.732, 16.775], [2.644, 7.76, 20.53], [1.231, 9.511, 21.01], [9.147, 0.76, 22.115], [3.726, 2.843, 15.506], [1.841, 4.605, 16.722], [3.995, 2.463, 18.375], [1.393, 1.999, 14.422], [7.852, 9.068, 14.644], [9.771, 7.766, 14.402], [0.132, 10.21, 11.254], [9.424, 0.615, 16.867], [1.556, 0.752, 16.993], [3.285, 9.441, 14.876], [5.621, 9.829, 17.772], [1.584, 9.488, 18.887], [1.551, 9.667, 14.054], [4.36, 10.47, 15.509], [8.834, 0.787, 14.672], [7.455, 3.713, 15.382]]}, "run_times": ["melt and quench of 2 cells with the learned potential PET-MAD, 64 runs (160 atoms): 3,147 to 11,234 s each on 4 vCPUs (AMD EPYC, Intel Xeon).", "r²SCAN relaxation, 128 runs (160 atoms): 100 to 1,109 s each on 16 vCPUs (AMD EPYC, Intel Xeon).", "HSE06 single point, 4 runs (160 atoms): 388 to 697 s each on 16 vCPUs (AMD EPYC, Intel Xeon)."]}